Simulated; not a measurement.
{"formula": "VBO3", "space_group": "R-3c", "property": "a calculation that gave no result", "of": {"calculation": "a search for hops corrected by DFT", "settings": {"ion": "V", "by": "interstitial", "directions": 1}}, "method": {"name": "a search for hops corrected by DFT, for the crystal as relaxed in r²SCAN+U (U = 1 eV on V)", "program": "UPET 0.3.1, and the DFT code"}, "notes": ["The remaining notes are on the crystal's structure and ground state.", "The measured crystal that matches it was made under high pressure, and may be only metastable at normal pressure.", "In our tests on oxides, the gap in r²SCAN with a U missed measured ones by 0.5 eV on average, and was about as often too wide as too narrow.", "r²SCAN+U can choose the wrong magnetic order, or give one to a crystal that really has none."], "structure": {"cell": {"a": 4.628, "c": 14.55}, "sites": [["V", "6b", 0, 0, 0], ["B", "6a", 0, 0, 0.25], ["O", "18e", 0.2976, 0, 0.25]], "relaxed_in": "r²SCAN+U (U = 1 eV on V)", "starting_structure": "a measured one from the Crystallography Open Database"}, "ground_state": {"method": "r²SCAN+U", "program": "dft", "energy_above_hull_meV_per_atom": 0, "magnetic_order": "ferromagnetic"}, "notes_on_the_results": {"notes": ["No barrier is given for interstitial V, since DFT didn't settle the saddle in 10 steps from the learned potential's structure. The search ran in the learned potential PET-OMat, in a supercell of 80 atoms that repeats every 9.3 Å, with the crystal's lattice held. The interstitial is made by adding V³⁺, against a uniform background charge. A real interstitial may take a lower charge than that. As the potential relaxes it in this supercell, without DFT, the interstitial is at (0.00, 0.00, 0.15), with 1 B at 1.99 Å and 6 O at 2.00 to 2.10 Å. Energies are counted from the interstitial's lowest form, and the potential's values, in the same supercell, are in brackets. Those values, all of the potential's other figures below and the lengths of the hops come from structures that the potential relaxed and DFT didn't. The hops calculated in r²SCAN+U are one in which 2 atoms move together, by 2.68 and 2.68 Å, with its saddle at 1.14 eV (1.62); one of 2.70 Å, at 2.41 eV (1.84). DFT's steps broke off before they had settled the saddle at 2.41 eV, so that energy is only the last step's, and is no result. The potential's own energies, on structures that it relaxed and DFT didn't, give 1.62 eV in this supercell. Taken as they stand, DFT's give a path in the ab plane at 1.14 eV. That figure comes from a run that broke down, so it is no result. For such a defect a potential can be much farther from DFT than for a simple ion in a salt. In the supercell the potential has 1.62 eV for the saddle that limits its own easiest path, and on the same structures, with no atom moved, a second potential, MACE-MPA-0, has 1.18 eV."]}, "run_times": {"this_calculation": ["The learned potential PET-OMat, relaxations and nudged elastic bands for an interstitial's hops, then single points of the smaller cell in MACE-MPA-0 (81 atoms, at least 7 paths, minima and saddles relaxed again with 321 atoms): 3.1 h on 16 vCPUs (AMD EPYC).", "The learned potential PET-OMat, finite-difference Hessian to precondition DFT's steps, 3 runs (81 atoms): 41 to 44 s each on 4 vCPUs (Intel Xeon), summing to 2.1 min.", "r²SCAN+U single point, 19 runs (81 atoms, 1 k-point, spin-polarised, charged cell): 28 to 72 s each on 4 vCPUs (AMD EPYC), summing to 13 min.", "Together these used 51 vCPU-hours."]}}